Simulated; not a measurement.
{"material": "amorphous Ge₂₅Si₈S₃₄Se₃₃", "nominal_atomic_percent": {"Ge": 25.0, "S": 34.0, "Se": 33.0, "Si": 8.0}, "how_its_cells_were_made": "A learned potential (a NEP) cooled 6 melts of about 100 atoms (starting temperature 1200 K) at 0.7 K/ps, under 0.3 GPa, and another, PET-MAD, annealed them. VASP, in r²SCAN+rVV10 without spin, then relaxed each glass's atoms and volume at 0 K. The melts were cooled under a load, which was chosen to bring six trial glasses near their measured densities. So fast a quench leaves more disorder than a real glass has, and the composition may really crystallise or unmix.", "cell": "Number 5 of 6. One cell's values scatter about the glass's.", "atoms_in_the_cell": {"Ge": 25, "S": 34, "Se": 33, "Si": 8}, "structure": {"method": "A learned potential's quench, last relaxed in r²SCAN+rVV10 by our DFT code.", "cubic_cell_side_angstrom": 14.465, "positions_angstrom": {"Ge": [[5.25, 13.91, 2.97], [10.07, 5.33, 3.13], [10.75, 13.41, 0.29], [2.72, 12.72, 9.07], [5.75, 9.43, 14.12], [0.47, 8.01, 0.05], [14.39, 10.97, 8.95], [9.79, 13.61, 3.59], [9.43, 6.41, 14.42], [1.5, 12.81, 6.05], [12.6, 11.69, 2.95], [7.85, 11.59, 1.48], [8.53, 7.15, 8.3], [11.08, 9.49, 9.17], [7.33, 7.19, 11.77], [13.66, 8.99, 3.54], [9.24, 0.83, 12.02], [2.24, 0.7, 1.8], [0.29, 6.37, 5.98], [1.35, 2.02, 13.65], [7.26, 13.74, 6.3], [12.5, 3.95, 5.14], [7.54, 6.05, 5.69], [3.82, 2.83, 4.0], [8.34, 4.09, 13.09]], "S": [[3.79, 9.66, 0.72], [5.57, 7.43, 13.13], [7.09, 9.49, 1.46], [0.98, 12.32, 10.4], [7.98, 5.07, 7.66], [13.77, 8.37, 5.66], [0.22, 10.98, 3.3], [9.53, 10.83, 10.09], [13.65, 6.08, 7.91], [7.64, 11.74, 7.23], [10.26, 7.17, 1.85], [5.48, 6.9, 5.53], [4.68, 12.73, 10.15], [0.14, 4.6, 4.66], [1.99, 5.01, 11.22], [1.3, 3.26, 8.35], [3.05, 12.5, 13.28], [7.42, 5.0, 11.25], [12.65, 12.39, 0.83], [8.84, 11.59, 3.48], [10.29, 13.8, 8.23], [6.53, 13.35, 1.21], [0.56, 10.21, 14.15], [8.07, 13.68, 11.0], [13.25, 3.75, 10.4], [3.18, 9.68, 11.68], [3.6, 4.91, 3.19], [11.78, 2.42, 3.71], [7.6, 5.22, 0.39], [9.86, 0.35, 1.73], [4.34, 3.48, 6.07], [9.58, 2.06, 10.17], [13.01, 9.76, 10.24], [11.57, 9.73, 3.19]], "Se": [[10.64, 4.69, 13.25], [5.3, 13.02, 5.15], [0.31, 0.36, 0.5], [2.39, 6.71, 14.13], [2.91, 10.93, 7.4], [8.73, 0.63, 5.06], [13.8, 12.2, 7.08], [6.86, 0.89, 8.01], [10.64, 7.18, 9.38], [1.49, 1.37, 11.37], [11.16, 5.89, 5.14], [7.84, 4.75, 3.74], [7.72, 1.86, 13.5], [2.6, 0.01, 7.61], [14.44, 7.22, 2.23], [14.3, 3.8, 13.97], [6.37, 11.09, 12.56], [1.54, 9.32, 8.38], [1.79, 1.66, 3.94], [5.62, 1.79, 2.85], [11.38, 0.24, 12.86], [2.56, 6.82, 6.35], [9.29, 11.71, 14.07], [12.32, 2.73, 7.14], [6.84, 8.16, 9.66], [10.94, 10.42, 7.01], [8.62, 8.13, 6.11], [11.28, 3.66, 1.95], [9.18, 8.2, 12.88], [3.14, 13.06, 2.32], [11.94, 13.29, 4.52], [3.44, 2.13, 0.32], [13.58, 7.04, 12.81]], "Si": [[4.25, 11.52, 11.82], [9.54, 11.8, 8.19], [3.99, 5.42, 5.23], [2.59, 10.44, 13.6], [8.68, 0.32, 9.27], [0.86, 5.54, 12.93], [0.89, 3.35, 10.44], [13.76, 4.0, 8.34]]}}, "density": {"method": "The volume that VASP's r²SCAN+rVV10 gave after the learned potential's quench.", "known_error": "It was about 4% under the measured density in 32 chalcogenide glasses and films.", "g_per_cm3": 3.15}, "thermal_conductivity": {"method": "Calculated by the harmonic theory of Allen and Feldman, in r²SCAN+rVV10 without spin, by our plane-wave PAW DFT code. That relaxed the cell's atoms again at its volume, to 0.003 eV/Å, and found its force constants by perturbation theory, at 300 eV and Γ. They were interpolated to 4×4×4 wavevectors, with the long-ranged forces of the Born charges. A mode's diffusivity sums its couplings to the others by the heat flux, and we gave that sum's delta function a Gaussian's standard deviation of 0.58 meV, which is four spacings of the lower half of the modes. The modes have Bose–Einstein statistics, and the structure is frozen at every temperature. Anharmonicity, the long free paths of sound waves, any electrons' heat and a film's interfaces are left out.", "known_error": "It usually reads low, and it failed its check on changes. For about 35 chalcogenide glasses and films at room temperature, it gave a median of about 0.75 of the measured value, and 0.6 to 1.15 for eight in ten. Most bulk selenides read about 0.7, as did Ge₂Sb₂Te₅, the best-measured film, while one laboratory's films and two Te-rich glasses mostly read high. It followed the changes among bulk Ge–Ga–Se glasses, but among like tellurides it did worse than assuming none. Other temperatures are unchecked, and many such glasses soften or crystallise below 600 K.", "cautions": ["Some of these results are doubtful; see the notes after them."], "at_300_k_w_per_m_k": 0.173, "along_x_y_and_z_at_300_k_w_per_m_k": [0.164, 0.148, 0.208], "by_temperature_w_per_m_k": {"100 K": 0.148, "150 K": 0.161, "200 K": 0.167, "250 K": 0.171, "300 K": 0.173, "400 K": 0.175, "500 K": 0.177, "600 K": 0.177}, "notes_on_the_results": {"cautions": ["In this cell, some interpolated modes away from Γ are imaginary, and are left out."]}}, "dielectric_response": {"method": "Perturbation theory in r²SCAN+rVV10 by our DFT code, on one shifted k-point, with the ions' part from the harmonic modes at Γ. One soft mode can dominate that part in a cell.", "known_error": "These weren't checked against measurements, and defect levels in a quenched cell's gap can inflate them. In 99 chalcogenide cells the electronic constant was a median 6% above that of a method in VASP, and the static one 9%.", "electronic_dielectric_constant": 4.54, "static_dielectric_constant": 6.07, "mean_born_charges_e": {"Ge": 2.35, "S": -1.33, "Se": -1.0, "Si": 2.4}}, "run_times": ["r²SCAN+rVV10 relaxation, perturbation theory with a field and Allen–Feldman sums in our DFT code (100 atoms): 975 s on 16 vCPUs (AMD EPYC)."]}